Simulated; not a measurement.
{"formula": "TiWB", "space_group": "Cmcm", "property": "optical response and colour of a metal", "method": {"name": "r²SCAN", "program": "dft", "known_error": "In our tests on 21 metals, its reflectance near 633 nm missed the measured one by 4 percentage points in the median, but by 19 to 28 in copper, TiN and AuAl₂, and in an earlier test by 38 in VN."}, "notes": ["The spectrum is that of independent particles, without local fields or spin–orbit coupling. The free electrons' damping isn't calculated, but taken as 0.1 eV. The transitions between bands are smeared by 0.1 eV, and their lifetimes, which would smooth peaks and dips, are left out.", "A reflectance is a flat surface's at normal incidence, and the colour is that of its mirror reflection in daylight. They and ε are means over polarisations. The film is free-standing and has that mean ε, and the sunlight is AM1.5G. The sphere is far smaller than the wavelength, and a value for a range is a mean over photon energy.", "The lowest plasmon is taken as the first energy at which ε₁ rises through zero with an ε₂ under 2, or under 5 if that zero is sharp. The strongest peak of energy loss can lie far higher. Over 8 eV ε₁ often grazes zero, so the plasmon can be many eV wide, and another zero could have counted. Its energy hasn't been tested against measurement."], "values": {"unscreened_plasma_energy_of_free_electrons_eV": 4.71, "least_unscreened_plasma_energy_over_polarisations_eV": 3.02, "polarisation_of_plasmon_and_onset": "along c", "lowest_plasmon_eV": 23.33, "interband_onset_eV": null, "reflectance_percent": {"450 nm": 51, "550 nm": 51, "633 nm": 54, "650 nm": 54}, "permittivity_at_633_nm": {"ε1": 5.2, "ε2": 25}, "interband_ε2": {"0.5 eV": 34, "0.75 eV": 29, "1 eV": 22, "1.25 eV": 28, "1.5 eV": 24, "2 eV": 24, "3 eV": 17, "5 eV": 16}, "colour_CIELAB": {"L*": 77, "a*": 1, "b*": 0, "C*": 1}, "sunlight_absorbed_by_an_opaque_piece_percent": 44, "daylight_through_a_10_nm_film_percent": 20, "width_of_hyperbolic_range_eV": 0.0, "absorption_of_a_small_sphere_in_water_um2_per_um3": {"400 to 700 nm": 11, "700 to 1350 nm": 5.0}, "mean_interband_ε2_from_800_to_2500_nm": 27}, "structure": {"cell": {"a": 3.221, "b": 14.758, "c": 3.094}, "sites": [["Ti", "4c", 0, 0.0854, 0.25], ["W", "4c", 0, 0.2998, 0.25], ["B", "4c", 0, 0.4675, 0.25]], "relaxed_in": "r²SCAN", "starting_structure": "a calculated one from the Alexandria database"}, "ground_state": {"method": "r²SCAN", "program": "dft", "energy_above_hull_meV_per_atom": 7, "magnetic_order": "none"}, "notes_on_the_results": {"notes": ["The free electrons' plasma energy is 4.71 eV (4.8 along a, 3.0 along b and 5.8 along c). The plasmon is given for light polarised along c, where the crystal conducts best. That polarisation's ε₁ first rises through zero at 1.39 eV, but with an ε₂ of 19 that is too damped to count as a plasmon. The lowest zero that is sharp, or has little loss, is the plasmon at 23.33 eV.", "For light polarised along c, the ε₂ of the transitions between bands is already over 1 at 0.3 eV, the lowest energy that is looked at, so no onset is given. A clear window, in which it stays under 1 just above the plasmon, is looked for only where the plasmon lies under 5 eV.", "At 633 nm, depending on the polarisation, it reflects 52% along a, 60% along b and 51% along c, a contrast of 9 points.", "The absorption of a small sphere of it in water has no strong, clear peak between 0.5 and 5 eV, but rises to 33 μm² per μm³ by 5 eV. The sphere's plasmon needs ε₁ near −3.5 and a small ε₂.", "From 0.45 eV to 1.38 eV, ε₁ is negative for one polarisation and positive for another, and that is the widest of several such stretches. But to count as hyperbolic it has to be larger in size than ε₂ in both, and no such range is 0.05 eV wide. Within that stretch it comes nearest at 1.00 eV, where ε is −0.91 + 21i along a, 21 + 29i along b and −16 + 22i along c."]}, "run_times": {"this_property": ["r²SCAN single point with independent-particle optics (6 atoms, 800 k-points, 45 empty bands, k·p interpolation between the k-points): 8.3 min on 4 vCPUs (AMD EPYC)."]}}